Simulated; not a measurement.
{"formula": "TaMnIrAl", "space_group": "F-43m", "property": "Bader charges", "method": {"name": "r²SCAN, with Bader's analysis of the density", "program": "our DFT code", "known_error": "In our tests on over 100 crystals, our DFT code's and VASP's mean charges of an element differed by 0.01 e in the median, and by about 0.3 e at most, in perchlorates, where our DFT code's match a calculation with all the electrons."}, "notes": ["A Bader charge is not an oxidation state: in a salt it's usually smaller, and in an alloy it also counts how the atoms share the space.", "Our own script averages the atoms' charges, and gives any maximum of the density on a bond between two like atoms of a non-metal or metalloid to those atoms.", "The values leave out spin–orbit coupling.", "The remaining notes are on the crystal's structure and ground state.", "In an intermetallic compound, boride, carbide or silicide of a transition metal, the gap in r²SCAN can be too wide as well as too narrow."], "structure": {"cell": {"a": 6.078}, "sites": [["Ta", "4a", 0, 0, 0], ["Mn", "4c", 0.25, 0.25, 0.25], ["Ir", "4d", 0.75, 0.75, 0.75], ["Al", "4b", 0.5, 0.5, 0.5]], "relaxed_in": "r²SCAN", "starting_structure": "a calculated one from the Open Quantum Materials Database"}, "values": {"mean_charges_e": {"Ta": 1.33, "Mn": -0.4, "Ir": -2.91, "Al": 1.99}, "mean_basin_volumes_Å3": {"Ta": 12.6, "Mn": 13.4, "Ir": 24.7, "Al": 5.4}}, "ground_state": {"method": "r²SCAN", "program": "our DFT code", "energy_above_hull_meV_per_atom": 0, "magnetic_order": "none"}, "run_times": {"this_property": ["Our DFT code, r²SCAN single point with Bader charges (4 atoms, 9×9×9 k-mesh): 15 s on 4 vCPUs (AMD EPYC)."]}}